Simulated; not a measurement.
{"formula": "NaGe6As6", "space_group": "C2/m", "property": "surface energy and work function", "of": {"face": "(2 0 -1)", "termination": "As, with Ge at 1.02 Å beneath it as cut"}, "method": {"name": "r²SCAN on a slab", "program": "dft", "known_error": "In our r²SCAN tests, work functions were 0.2 eV too low on average and up to 0.7 (37 faces of 16 crystals), and five elements' mean surface energies within 21% of measurement; compounds' are untested."}, "notes": ["The surface stress is rough: in our test on one face of a metal, it went from 0.8 to 1.9 N/m with the mesh and the thickness.", "The cut isn't flat, but goes round some atoms.", "The cut breaks 4.1 Na–As (3.26 Å) and 2.0 Ge–Ge (2.45 Å) bonds per nm², for the two new faces together.", "The slab is bare and stoichiometric. A learned potential (PET-OMat) chose its cut and starting positions, from which r²SCAN relaxed it. A reconstruction may have been missed, and no other thickness was tried."], "caution": "Some of these results are doubtful; see the notes after them.", "structure": {"cell": {"a": 22.152, "b": 3.817, "c": 7.437, "beta": 93.8}, "sites": [["Na", "2a", 0, 0, 0], ["Ge", "4i", 0.0536, 0, 0.4694], ["Ge", "4i", 0.3194, 0, 0.3315], ["Ge", "4i", 0.3184, 0, 0.6694], ["As", "4i", 0.1173, 0, 0.7567], ["As", "4i", 0.2201, 0, 0.1587], ["As", "4i", 0.4287, 0, 0.7324]], "relaxed_in": "r²SCAN", "starting_structure": "a calculated one from the Materials Project", "slab": {"atoms": 26, "thickness_A": 12.7, "surface_cell": {"a": 3.82, "b": 13.07, "gamma": 81.6}}}, "values": {"surface_energy_J_per_m2": 0.097, "work_function_eV": null, "tensile_surface_stress_averaged_over_directions_N_per_m": 0.5, "outer_atoms_move_out_from_slab_middle_A": {"As": -0.01}}, "ground_state": {"method": "r²SCAN", "program": "dft", "energy_above_hull_meV_per_atom": 40, "magnetic_order": "none"}, "notes_on_the_results": {"notes": ["The crystal has next to no gap, but the slab has one of 0.72 eV, and its Fermi level is taken at the middle of that. So its levels are unreliable, and aren't given as values.", "The surface energy is so low that long-range dispersion forces, which r²SCAN lacks, may add much to it.", "The atoms of so soft a crystal can stay where the learned potential left them, with forces under the limit, so the outer atoms' moves are unsure.", "The remaining notes are on the crystal's structure and ground state.", "The ground state's Fermi level lies about 0.5 eV above a gap of about 1.0 eV, with 1 electron between them for every 13 atoms."]}, "run_times": {"this_property": ["The learned potential PET-OMat, first guess at the structure, which DFT may not use (13 atoms): 12 s on 4 vCPUs (AMD EPYC).", "The learned potential PET-OMat, screening and relaxations of candidate slabs, 3 runs (at most 112 atoms): from 78 s (1 face) to 4.5 min (14 faces) on 16 vCPUs, summing to 8.0 min.", "r²SCAN relaxation in a fixed cell, 3 runs (cell with vacuum): from 66 s (26 atoms, 30 k-points, 6 steps) to 98 s (39 atoms, 20 k-points, 5 steps) on 16 vCPUs, summing to 4.1 min.", "r²SCAN single point, 6 runs: from 35 s (13 atoms, 855 k-points) to 81 s (52 atoms, 40 k-points, cell with vacuum) on 16 vCPUs (AMD EPYC), summing to 5.9 min.", "r²SCAN single point with band energies (26 atoms, 75 k-points, bands at 24 k-points, cell with vacuum): 2.2 min on 16 vCPUs (AMD EPYC).", "Together these used 5.4 vCPU-hours.", "These runs were for 3 cuts of its faces together."]}}